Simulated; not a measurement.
{"formula": "CdSb6S8I4", "space_group": "P-1", "property": "relaxed structure and formation energy", "method": {"name": "r²SCAN+rVV10", "program": "our DFT code", "known_error": "On layered crystals in our tests, it missed measured formation enthalpies by 0.08 eV per atom and volumes by 1.9% on average. Its competing phases and elements may have used any of our builds. Put on one zero, their energies agreed within 0.13 meV per atom in nine of ten, but about one magnetic run in fifty ended in another state."}, "notes": ["A learned potential took the relaxation's first steps, and DFT finished it. No distortion of lower symmetry was looked for, except any that an order of spins or orbitals brings, so the crystal may be unstable against one.", "The values with spin–orbit coupling rest on a further run, with no atom moved. All the others leave it out. In our tests on six compounds, our DFT code and VASP differed by 0.01 eV per atom on average in the coupling's effect on the formation energy.", "The hull is built from a list of measured and predicted phases of these elements, in the same method. Most of those were relaxed by a learned potential and then loosely by DFT, which in a few left the potential's cell as it was.", "A label such as Sb1 counts that element's sites, in the structure's order.", "Our list of phases has no other structure of this formula, so none was compared.", "The gap in r²SCAN+rVV10 is typically 20 to 30% too narrow, by our tests.", "With spin–orbit coupling a gap in r²SCAN+rVV10 is usually too narrow, so it needn't be nearer the real one than the gap without."], "structure": {"cell": {"a": 7.324, "b": 8.867, "c": 8.924, "alpha": 90.83, "beta": 71.47, "gamma": 84.34}, "sites": [["Cd", "1a", 0, 0, 0], ["Sb", "2i", 0.2197, 0.706, 0.2151], ["Sb", "2i", 0.2411, 0.0689, 0.5627], ["Sb", "2i", 0.248, 0.3572, 0.8528], ["S", "2i", 0.0844, 0.689, 0.9815], ["S", "2i", 0.0881, 0.9895, 0.2763], ["S", "2i", 0.0963, 0.3565, 0.6106], ["S", "2i", 0.341, 0.072, 0.8112], ["I", "2i", 0.348, 0.7148, 0.541], ["I", "2i", 0.349, 0.3343, 0.1557]], "relaxed_in": "r²SCAN+rVV10", "before_relaxation": {"source": "a measured one from the Crystallography Open Database", "space_group": "P-1", "cell": {"a": 7.266, "b": 8.862, "c": 8.913, "alpha": 89.11, "beta": 70.97, "gamma": 84.04}, "sites": [["Cd", "1a", 0, 0, 0], ["Sb", "2i", 0.2129, 0.7039, 0.2236], ["Sb", "2i", 0.2451, 0.0758, 0.5611], ["Sb", "2i", 0.2535, 0.3572, 0.8489], ["S", "2i", 0.0834, 0.6897, 0.9898], ["S", "2i", 0.0887, 0.983, 0.2751], ["S", "2i", 0.1042, 0.3599, 0.5998], ["S", "2i", 0.3451, 0.0751, 0.807], ["I", "2i", 0.3455, 0.7178, 0.5529], ["I", "2i", 0.3523, 0.3233, 0.146]]}}, "values": {"formation_energy_eV_per_atom": -0.406, "energy_above_hull_meV_per_atom": 0, "cohesive_energy_eV_per_atom": 2.96, "band_gap_eV": 1.73, "gap_is_direct": false, "least_direct_gap_eV": 1.84, "density_g_per_cm3": 4.89, "volume_Å3_per_atom": 28.75, "magnetic_order": "none", "formation_energy_with_spin_orbit_eV_per_atom": -0.395, "band_gap_with_spin_orbit_eV": 1.61, "least_direct_gap_with_spin_orbit_eV": 1.7, "dimensions_of_bonding": 2, "is_polar": false, "nearest_neighbours_Å": {"Sb–S": 2.46, "Cd–S": 2.67, "Sb–I": 3.03}, "neighbours": {"Cd": "6 S (2 at 2.67, 2 at 2.74 and 2 at 2.76 Å) [CdS₆ octahedron, angles 81 to 99°]", "Sb1": "3 S (1 at 2.46, 1 at 2.58 and 1 at 2.59 Å) and 2 I at 3.33 Å [1 more I at 3.76 Å]", "Sb2": "4 S (3 at 2.49 to 2.64 and 1 at 3.19 Å) and 2 I at 3.15 and 3.61 Å [1 more I at 4.26 Å]", "Sb3": "4 S (3 at 2.49 to 2.73 and 1 at 3.12 Å) and 1 I at 3.03 Å", "S1": "3 Sb (1 at 2.49, 1 at 2.58 and 1 at 3.12 Å) and 1 Cd at 2.76 Å", "S2": "3 Sb (1 at 2.49, 1 at 2.59 and 1 at 3.19 Å) and 1 Cd at 2.74 Å", "S3": "3 Sb (1 at 2.46, 1 at 2.64 and 1 at 2.73 Å)", "S4": "2 Sb at 2.54 and 2.55 Å and 1 Cd at 2.67 Å", "I1": "3 Sb (1 at 3.15, 1 at 3.33 and 1 at 3.61 Å)", "I2": "2 Sb at 3.03 and 3.33 Å (87° apart)"}, "shortest_distances_of_other_pairs_Å": {"Sb–Sb": 3.63, "Cd–Sb": 3.79}, "lowest_mixture_of_other_formulas": [{"formula": "SbSI", "space_group": "Pnma", "share_of_atoms": 0.632, "formation_energy_eV_per_atom": -0.379, "structure_is_from": "the Materials Project"}, {"formula": "Sb2S3", "space_group": "Pnma", "share_of_atoms": 0.263, "formation_energy_eV_per_atom": -0.319, "structure_is_from": "the Materials Project"}, {"formula": "CdS", "space_group": "P6_3mc", "share_of_atoms": 0.105, "formation_energy_eV_per_atom": -0.786, "structure_is_from": "the Materials Project"}], "energy_above_that_mixture_meV_per_atom": 0}, "measured": ["Measured at an unlisted temperature: a = 7.266 Å, b = 8.862 Å, c = 8.913 Å, α = 89.11°, β = 70.97° and γ = 84.04° (Kristallografiya 21, 64, 1976; COD 1542246). The relaxed volume is 1.2% larger. In the measured cell, the relaxed fractional coordinates put every atom within 0.13 Å of its measured place.", "Measured on CdSb6S8I4 (triclinic): density 4.86 g/cm³ (calculated from X-ray cell).", "Measured: volume 28.40 Å³/atom (diffraction)."], "notes_on_the_results": {"notes": ["Through its 6 S, Cd shares edges with 6 Sb, and corners with 4 Sb. Through its 3 S and 2 I, Sb1 shares edges with 1 Cd and 4 Sb, and a corner with 1 Sb (Sb–I–Sb 104°). Through its 4 S and 2 I, Sb2 shares edges with 1 Cd and 5 Sb, and corners with 1 Cd and 1 Sb (Sb–I–Sb 104°). Through its 4 S and 1 I, Sb3 shares edges with 1 Cd and 4 Sb, and a corner with 1 Cd.", "The strongest bonds, judged by their lengths, form layers, and the shortest contact between those is Sb–I at 3.61 Å.", "The formation energy is relative to hcp Cd, rhombohedral Sb, orthorhombic S₈ and solid I₂.", "The relaxed crystal is itself among the listed phases, one from the Materials Project, and the Materials Project or the COD lists a sample in its space group.", "No moments survive from a start with parallel spins.", "The band gap is indirect, from a point near k = (0.08, 0.43, 0.34) to the zone-boundary point k = (0, 0.5, −0.5). At their nearest, the two edges' k-points lie 0.17 Å⁻¹ apart. The least direct gap lies at a point near k = (0, 0.48, 0.46). Here k is in the reciprocal axes of the conventional cell."]}, "run_times": {"relaxation_and_ground_state": ["Our DFT code, r²SCAN+rVV10 single point (19 atoms, 18 k-points, spin-polarised): 14 s on 16 vCPUs (AMD EPYC).", "Our DFT code, r²SCAN+rVV10 single point (19 atoms, 12 k-points): 16 s on 4 vCPUs (AMD EPYC).", "Our DFT code, r²SCAN+rVV10 relaxation, 2 runs (19 atoms): 17 s (72 k-points, 2 steps) and 22 s (18 k-points, 10 steps) on 16 vCPUs (AMD EPYC).", "Our DFT code, r²SCAN+rVV10 single point with band energies, 5 runs (19 atoms, 24 k-points): from 12 s (bands at 15 k-points) to 36 s (bands at 107 k-points) on 16 vCPUs (AMD EPYC), summing to 1.7 min.", "Our DFT code, r²SCAN+rVV10+SOC single point with band energies, 2 runs (19 atoms, 12 k-points): 36 s (bands at 14 k-points) and 58 s (with a search for the band edges over many further k-points) on 16 vCPUs (AMD EPYC).", "Together these used 68 vCPU-minutes."]}}